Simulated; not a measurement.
{"formula": "C6O3N6", "space_group": "P2_1", "property": "refractive index and optical absorption", "method": {"name": "r²SCAN+rVV10 by independent particles, moved to HSE06's gap, without excitons, local fields, phonons or spin–orbit coupling", "program": "dft", "known_error": "In our tests on three crystals of molecules or rare-gas atoms the refractive index was 6 to 9% too high, partly because their relaxed cells are denser than the measured ones."}, "notes": ["Local fields, which are strong in a molecule or a molecular ion, would lower the index most along its bonds, and can halve the birefringence, though they hardly changed a carbonate's.", "The onsets rest on HSE06's gap, which is too narrow in such crystals, and leave out excitons, which lower a real edge and so take back much of that error, or reverse it. In our two tests, that gap lay 0.3 and 0.4 eV above the measured edge of absorption.", "Coordinates of k are in the reciprocal axes of the conventional cell.", "The remaining notes are on the crystal's structure and ground state.", "In a crystal of molecules, the gap in r²SCAN+rVV10 was typically 35 to 45% narrower than by G₀W₀ in our tests."], "structure": {"cell": {"a": 5.828, "b": 7.485, "c": 9.027, "beta": 107.62}, "sites": [["C", "2a", 0.0178, 0, 0.391], ["C", "2a", 0.0826, 0.7106, 0.931], ["C", "2a", 0.1374, 0.2012, 0.196], ["C", "2a", 0.172, 0.109, 0.3381], ["C", "2a", 0.3387, 0.1188, 0.848], ["C", "2a", 0.4234, 0.6833, 0.0842], ["O", "2a", 0.0988, 0.8251, 0.048], ["O", "2a", 0.505, 0.2497, 0.3253], ["O", "2a", 0.477, 0.5997, 0.448], ["N", "2a", 0.1082, 0.4068, 0.5673], ["N", "2a", 0.1475, 0.0608, 0.7983], ["N", "2a", 0.2771, 0.6187, 0.9463], ["N", "2a", 0.3342, 0.2819, 0.1915], ["N", "2a", 0.3283, 0.8072, 0.1503], ["N", "2a", 0.4, 0.1383, 0.4246]], "relaxed_in": "r²SCAN+rVV10", "starting_structure": "a measured one from the Crystallography Open Database"}, "values": {"refractive_index_at_long_wavelengths": 1.84, "electronic_permittivity": 3.4, "refractive_index_at_589_nm": 1.91, "refractive_index_at_589_nm_by_polarisation": {"along b": 1.7, "at 19° from c": 1.81, "at 37° from a": 2.17}, "birefringence_at_long_wavelengths": 0.408, "birefringence_at_589_nm": 0.466, "abbe_number": 18, "onset_of_direct_absorption_at_1_per_μm_eV": 3.93, "onset_above_band_gap_eV": 0.18, "onset_of_direct_absorption_at_10_per_μm_eV": 4.02, "direct_absorption_at_589_nm_per_μm": 0, "efficiency_of_an_ideal_solar_cell_0.5_μm_thick_by_direct_absorption_percent": 0.1}, "ground_state": {"method": "r²SCAN+rVV10", "program": "dft", "energy_above_hull_meV_per_atom": 736, "magnetic_order": "none"}, "notes_on_the_results": {"notes": ["Every transition is moved up by 0.88 eV, which makes the least direct gap 3.91 eV, as in HSE06. The band gap in HSE06 is 3.75 eV, and without phonons nothing is absorbed between the two.", "The transition across r²SCAN+rVV10's least direct gap, at the zone-boundary point k = (0.5, 0, 0), is weak: its Kane energy 2|p|²/m is 0.02 eV, as a mean over polarisations. The first transition at that point whose mean Kane energy is 1 eV or more lies 0.85 eV higher.", "The polarisations' onsets lie close together: their spread, from where one reaches 1 per μm to where all do, is 0.02 eV.", "Up to 11 eV, the mean ε₂, smoothed, has 7 peaks, of which the lowest in energy and the most prominent are 1.8 at 4.1 eV, 4.6 at 5.0 eV, 4.1 at 6.0 eV and 4.6 at 7.4 eV.", "The remaining notes are on the crystal's structure and ground state.", "Its volume ends 7% smaller than in the measured structure from which it began. The calculation leaves out thermal and zero-point expansion."]}, "run_times": {"this_property": ["HSE06 single point with band energies (30 atoms, 24 k-points, bands at 1 k-point): 2.4 min on 16 vCPUs (AMD EPYC).", "r²SCAN+rVV10 single point with independent-particle optics, 2 runs (30 atoms, 54 k-points): 25 s (1 k-point for the optics, 46 empty bands) and 5.0 min (84 empty bands) on 16 vCPUs (AMD EPYC).", "Together these used 2.1 vCPU-hours."]}}